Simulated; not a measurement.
{"formula": "Pt3Ag", "space_group": "R-3m", "property": "optical response and colour of a metal", "method": {"name": "r²SCAN", "program": "dft", "known_error": "In our tests on 21 metals, its reflectance near 633 nm missed the measured one by 4 percentage points in the median, but by 19 to 28 in copper, TiN and AuAl₂, and in an earlier test by 38 in VN."}, "notes": ["The spectrum is that of independent particles, without local fields or spin–orbit coupling. The free electrons' damping isn't calculated, but taken as 0.1 eV. The transitions between bands are smeared by 0.1 eV, and their lifetimes, which would smooth peaks and dips, are left out.", "A reflectance is a flat surface's at normal incidence, and the colour is that of its mirror reflection in daylight. They and ε are means over polarisations. The film is free-standing and has that mean ε, and the sunlight is AM1.5G. The sphere is far smaller than the wavelength, and a value for a range is a mean over photon energy.", "r²SCAN puts the filled d bands of Ag too high, so any transitions from them begin too low, in a true metal by some tenths of an eV.", "The lowest plasmon is taken as the first energy at which ε₁ rises through zero with an ε₂ under 2, or under 5 if that zero is sharp."], "structure": {"cell": {"a": 2.769, "c": 28.272}, "sites": [["Pt", "3a", 0, 0, 0], ["Pt", "6c", 0, 0, 0.251], ["Ag", "3b", 0, 0, 0.5]], "relaxed_in": "r²SCAN", "starting_structure": "a calculated one from the Alexandria database"}, "values": {"unscreened_plasma_energy_of_free_electrons_eV": 6.84, "least_unscreened_plasma_energy_over_polarisations_eV": 4.15, "polarisation_of_plasmon_and_onset": "across c", "lowest_plasmon_eV": null, "interband_onset_eV": null, "reflectance_percent": {"450 nm": 63, "550 nm": 68, "633 nm": 72, "650 nm": 72}, "permittivity_at_633_nm": {"ε1": -16, "ε2": 20}, "interband_ε2": {"0.5 eV": 127, "0.75 eV": 70, "1 eV": 41, "1.25 eV": 29, "1.5 eV": 24, "2 eV": 18, "3 eV": 11, "5 eV": 4.7}, "plasmonic_quality_−ε1/ε2_at_633_nm": 0.79, "colour_CIELAB": {"L*": 86, "a*": 1, "b*": 4, "C*": 4}, "sunlight_absorbed_by_an_opaque_piece_percent": 25, "daylight_through_a_10_nm_film_percent": 23, "width_of_hyperbolic_range_eV": 0.0, "absorption_of_a_small_sphere_in_water_um2_per_um3": {"400 to 700 nm": 15, "700 to 1350 nm": 2.7}, "mean_interband_ε2_from_800_to_2500_nm": 51}, "ground_state": {"method": "r²SCAN", "program": "dft", "energy_above_hull_meV_per_atom": 28, "magnetic_order": "none"}, "notes_on_the_results": {"notes": ["The free electrons' plasma energy is 6.84 eV (7.8 across c and 4.2 along c). The plasmon is given for light polarised across c, where the crystal conducts best. That polarisation's ε₁ first rises through zero at 5.99 eV, but with an ε₂ of 3.9 that is too damped to count as a plasmon. With such a loss a zero counts only if its width is under a fifth of its energy, and this one's width is 3.88 eV. That polarisation has no plasmon up to 24 eV.", "For light polarised across c, the ε₂ of the transitions between bands is already over 1 at 0.3 eV, the lowest energy that is looked at, so no onset is given.", "At 633 nm, depending on the polarisation, it reflects 74% across c and 68% along c, a contrast of 5 points by the unrounded values.", "The absorption of a small sphere of it in water has no strong, clear peak between 0.5 and 5 eV, but rises to 102 μm² per μm³ by 5 eV. The sphere's plasmon needs ε₁ near −3.5 and a small ε₂.", "From 5.89 eV to 5.99 eV, ε₁ is negative for one polarisation and positive for another, and that is the widest of several such stretches. But to count as hyperbolic it has to be larger in size than ε₂ in both, and no such range is 0.05 eV wide. Within that stretch it comes nearest at 5.93 eV, where ε is −0.13 + 3.8i across c and 0.14 + 3.7i along c."]}, "run_times": {"this_property": ["r²SCAN single point with independent-particle optics (4 atoms, 1,024 k-points, 75 bands, k·p interpolation between the k-points): 57 s on 4 vCPUs (AMD EPYC)."]}}